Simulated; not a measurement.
{"formula": "Ni2VS3", "space_group": "P2_1/m", "property": "electric field gradients and quadrupole couplings", "method": {"name": "r²SCAN+rVV10", "program": "our DFT code", "known_error": "In our tests on 74 crystals, none a known magnet or with a U, 83 quadrupole couplings lay typically 10% from the measured ones, but small ones can be far off, and in four salts with nearly degenerate d orbitals Fe's Mössbauer splittings were mostly 1.6 to 3 times too large."}, "notes": ["The gradients are for atoms at rest. Vzz is the tensor's principal value of largest size. A coupling is the size of eQVzz/h, for the isotope's tabulated quadrupole moment Q (Stone, IAEA, INDC(NDS)-0833, 2021). A site's number counts its element's sites in the structure's order.", "The gradients are those of the magnetic state, whose order, uneven filling of the orbitals or slight distortion can give a site a gradient or an asymmetry that the structure's symmetry forbids. Where it makes a site's atoms differ, the largest is given. An NQR line leaves out the hyperfine field of that order, which would split it.", "The remaining notes are on the crystal's structure and ground state.", "Without a U, r²SCAN+rVV10 can turn an insulating sulfide or selenide with moments into a metal, as r²SCAN did GaV₄S₈ in our tests, though most such metals had no gap in HSE06 either."], "caution": "Some of these results are doubtful; see the notes after them.", "structure": {"cell": {"a": 6.41, "b": 3.385, "c": 9.054, "beta": 100.91}, "sites": [["Ni", "2e", 0.0749, 0.25, 0.423], ["Ni", "2e", 0.6008, 0.25, 0.0854], ["V", "2e", 0.2206, 0.25, 0.7086], ["S", "2e", 0.5583, 0.25, 0.8308], ["S", "2e", 0.7273, 0.25, 0.4823], ["S", "2e", 0.949, 0.25, 0.1761]], "relaxed_in": "r²SCAN+rVV10", "starting_structure": "a calculated one from the Alexandria database"}, "values": {"sites": {"Ni1": {"Vzz_1e21_V_per_m2": 3.67, "asymmetry": 0.3, "isotope": "61Ni", "quadrupole_coupling_size_MHz": 14.4, "highest_NQR_line_MHz": 7.29}, "Ni2": {"Vzz_1e21_V_per_m2": -2.65, "asymmetry": 0.42, "isotope": "61Ni", "quadrupole_coupling_size_MHz": 10.4, "highest_NQR_line_MHz": 5.34}, "V": {"Vzz_1e21_V_per_m2": -3.7, "asymmetry": 0.14, "Vzz_axis": "at 14° to its shortest bond (to S)", "isotope": "51V", "quadrupole_coupling_size_MHz": 4.65, "highest_NQR_line_MHz": 0.994}, "S1": {"Vzz_1e21_V_per_m2": -6.23, "asymmetry": 0.55, "isotope": "33S", "quadrupole_coupling_size_MHz": 10.4, "highest_NQR_line_MHz": 5.48}, "S2": {"Vzz_1e21_V_per_m2": -4.53, "asymmetry": 0.2, "isotope": "33S", "quadrupole_coupling_size_MHz": 7.6, "highest_NQR_line_MHz": 3.82}, "S3": {"Vzz_1e21_V_per_m2": -5.1, "asymmetry": 0.8, "isotope": "33S", "quadrupole_coupling_size_MHz": 8.55, "highest_NQR_line_MHz": 4.71}}}, "ground_state": {"method": "r²SCAN+rVV10", "program": "our DFT code", "energy_above_hull_meV_per_atom": 113, "magnetic_order": "ferrimagnetic", "kind_of_order_is_decided_in_this_method": false}, "notes_on_the_results": {"notes": ["By Löwdin's projections, V's d orbitals hold 3.90 electrons, and dxy + dx²−y² − (dxz + dyz)/2 − dz² is −0.26, with z along the axis of Vzz. These counts move charge from anions to cations, so they compare only between sites with like neighbours, and to about 0.03 electron. A positive imbalance makes Vzz more positive, but uneven p orbitals, which aren't counted, often outweigh it.", "The gradient at Ni1 and Ni2 is less sure than the known error says. In our repeats of gradients over 0.3 × 10²¹ V/m² that passed our other checks, our DFT code's and VASP's sizes differed by over a quarter at 17 of 48 sites of Ni and 12 of 44 of Ir, against 4% of all others.", "At Ni1, Ni2, S1, S2 and S3, a coarser mesh of k-points may change the gradient by up to a quarter, or by 0.04 × 10²¹ V/m² where it is small.", "The remaining notes are on the crystal's structure and ground state.", "DFT often gives a metal weak moments that the real one lacks, so this one's may not be real."]}, "run_times": {"this_property": ["Our DFT code, r²SCAN+rVV10 single point with electric field gradients, 2 runs (12 atoms, spin-polarised): 65 s (448 k-points) and 2.1 min (960 k-points) on 16 vCPUs (AMD EPYC).", "Our DFT code, r²SCAN+rVV10 single point (12 atoms, 480 k-points, spin-polarised): 55 s on 16 vCPUs (AMD EPYC).", "Together these used 66 vCPU-minutes."]}}